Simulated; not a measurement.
{"formula": "C12H11N5O6S", "space_group": "P-1", "property": "Bader charges", "method": {"name": "r²SCAN+rVV10, with Bader's analysis of the density", "program": "our DFT code", "known_error": "In our tests on over 100 crystals, our DFT code's and VASP's mean charges of an element differed by 0.01 e in the median, and by about 0.3 e at most, in perchlorates, where our DFT code's match a calculation with all the electrons."}, "notes": ["Sites are numbered by element in the order of the structure's list, and are given only where an element's atoms differ by 0.05 e or more.", "A Bader charge is not an oxidation state: in a salt it's usually smaller, and in an alloy it also counts how the atoms share the space.", "Our own script averages the atoms' charges, and gives any maximum of the density on a bond between two like atoms of a non-metal or metalloid to those atoms.", "The remaining notes are on the crystal's structure and ground state.", "In a crystal of molecules, the gap in r²SCAN+rVV10 was typically 35 to 45% narrower than by G₀W₀ in our tests."], "structure": {"cell": {"a": 5.336, "b": 11.292, "c": 11.731, "alpha": 79.46, "beta": 79.95, "gamma": 77.11}, "sites": [["C", "2i", -0.0076, 0.4403, 0.1624], ["C", "2i", 0.0508, 0.6364, 0.4266], ["C", "2i", 0.0626, 0.1807, 0.4333], ["C", "2i", 0.1348, 0.7171, 0.5909], ["C", "2i", 0.1446, 0.2619, 0.5957], ["C", "2i", 0.1886, 0.6268, 0.5191], ["C", "2i", 0.1991, 0.1697, 0.5264], ["C", "2i", 0.2877, -0.0066, 0.864], ["C", "2i", 0.3179, 0.1733, 0.9342], ["C", "2i", 0.3208, 0.3457, 0.0078], ["C", "2i", 0.3503, 0.7139, 0.1331], ["C", "2i", 0.4537, 0.8133, 0.1418], ["H", "2i", 0.0561, 0.7235, 0.8735], ["H", "2i", 0.0956, 0.5642, 0.3728], ["H", "2i", 0.1655, 0.9257, 0.8915], ["H", "2i", 0.2565, 0.2554, 0.6662], ["H", "2i", 0.1718, 0.6961, 0.187], ["H", "2i", 0.2675, 0.0361, 0.7739], ["H", "2i", 0.3087, 0.5046, 0.0723], ["H", "2i", 0.3376, 0.5471, 0.5387], ["H", "2i", 0.3518, 0.0901, 0.5412], ["H", "2i", 0.3595, 0.8768, 0.2022], ["H", "2i", 0.4902, 0.9515, 0.8706], ["O", "2i", 0.0728, 0.475, 0.7807], ["O", "2i", 0.1051, 0.1053, 0.2594], ["O", "2i", 0.1914, 0.0827, 0.9423], ["O", "2i", 0.2557, 0.9819, 0.4062], ["O", "2i", 0.41, 0.8008, 0.7164], ["O", "2i", 0.4645, 0.4146, 0.3191], ["N", "2i", 0.1454, 0.6532, 0.8257], ["N", "2i", 0.1449, 0.0826, 0.3613], ["N", "2i", 0.2059, 0.2526, 0.0084], ["N", "2i", 0.2113, 0.4322, 0.0803], ["N", "2i", 0.4584, 0.6339, 0.0594], ["S", "2i", 0.3364, 0.6897, 0.7037]], "relaxed_in": "r²SCAN+rVV10", "starting_structure": "a measured one from the Crystallography Open Database"}, "values": {"mean_charges_e": {"C": 0.5, "H": 0.18, "O": -1.02, "N": -1.01, "S": 3.22}, "charges_of_unlike_sites_e": {"C1": 1.98, "C2": -0.01, "C3": 0.28, "C4": -0.16, "C5": -0.02, "C6": 0.01, "C7": 0.02, "C8": 0.42, "C9": 1.19, "C10": 1.67, "C11": 0.58, "C12": 0.0, "H1": 0.53, "H2": 0.14, "H3": 0.09, "H4": 0.08, "H5": 0.1, "H6": 0.05, "H7": 0.53, "H8": 0.11, "H9": 0.13, "H10": 0.11, "H11": 0.07, "O1": -1.23, "O2": -0.48, "O3": -1.16, "O4": -0.5, "O5": -1.37, "O6": -1.37, "N1": -1.45, "N2": 0.38, "N3": -1.33, "N4": -1.34, "N5": -1.3}, "mean_basin_volumes_Å3": {"C": 9.2, "H": 5.2, "O": 16.2, "N": 12.4, "S": 5.5}}, "ground_state": {"method": "r²SCAN+rVV10", "program": "our DFT code", "energy_above_hull_meV_per_atom": 326, "magnetic_order": "none"}, "notes_on_the_results": {"notes": ["The remaining notes are on the crystal's structure and ground state.", "Its volume ends 7% smaller than in the measured structure from which it began. The calculation leaves out thermal and zero-point expansion."]}, "run_times": {"this_property": ["Our DFT code, r²SCAN+rVV10 single point with Bader charges (70 atoms, 72 k-points): 81 s on 16 vCPUs (Intel Xeon)."]}}